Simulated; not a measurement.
{"formula": "La3AlO6", "space_group": "Cmc2_1", "property": "phonon spectrum", "method": {"name": "harmonic phonons by finite displacements in r²SCAN", "program": "The DFT code for the forces and phonopy 4.13 for the interpolation, with our own scripts for the force constants and sums", "known_error": "In our tests of r²SCAN on insulators without moments, the highest optical frequency at Γ, without any longitudinal shift, was typically 1.3% from the measured one (91 crystals) and the entropy at 298 K 1.2% (62), with nine in ten within about 6 and 4%, but one soft polar mode was 30% too low."}, "notes": ["The force constants are from frozen waves at 6 distinct wavevectors, on a superlattice that is at least 11 Å across.", "The LO–TO splitting is from Born charges and ε∞ found by perturbation theory with r²SCAN.", "The optical frequencies at Γ are without the shift of the longitudinal modes.", "The sums over the modes are given whether or not the crystal survives to each temperature, and leave out anharmonicity and thermal expansion.", "An instability between the calculated wavevectors could be missed, as could a weak one to a uniform strain.", "The Debye temperature is that of a Debye spectrum with the same mean frequency, and can lie far from the usual one, which rests on the sound waves.", "The dispersion's lines are in the reciprocal axes of the conventional cell, and run from Γ up to the wave that doubles the primitive cell. A point with * is interpolated, which is least sure for the lowest branches, and can make a real mode imaginary. At ζ = 0 the longitudinal modes have their shift for that direction.", "Wavevectors q are in the reciprocal axes of the conventional cell. After ≡ comes the shortest equivalent one.", "The remaining notes are on the crystal's structure and ground state.", "The gap in r²SCAN is typically 20 to 30% too narrow, by our tests."], "values": {"has_imaginary_modes": false, "highest_frequency_cm-1": 758, "optical_frequencies_at_gamma_cm-1": [66, 94, 104, 106, 110, 112, 125, 130, 131, 143, 148, 158, 161, 172, 174, 187, 189, 200, 203, 205, 225, 226, 244, 248, 252, 265, 270, 276, 286, 297, 303, 308, 315, 316, 334, 350, 357, 360, 372, 375, 383, 422, 445, 446, 499, 503, 506, 519, 555, 642, 649, 651, 662, 671, 676, 701, 717], "highest_longitudinal_frequency_at_gamma_cm-1": 758, "frequencies_at_zone_boundary_cm-1": {"q = (1, 0, 0) ≡ (0, 1, 0)": [44, 61, 67, 86, 98, 104, 106, 110, 117, 122, 122, 124, 145, 155, 157, 163, 175, 177, 183, 188, 191, 192, 205, 222, 224, 243, 244, 267, 278, 280, 281, 288, 296, 301, 313, 320, 335, 341, 342, 360, 363, 376, 414, 416, 432, 442, 474, 495, 499, 518, 535, 537, 642, 652, 653, 674, 687, 703, 710, 723], "q = (1/2, 1/2, 0)": [58, 62, 62, 71, 85, 99, 107, 120, 120, 125, 132, 136, 137, 142, 149, 159, 169, 184, 185, 189, 192, 217, 217, 230, 232, 241, 245, 264, 269, 270, 281, 286, 297, 309, 310, 317, 331, 343, 343, 356, 366, 373, 404, 414, 433, 445, 483, 493, 494, 523, 531, 541, 648, 651, 657, 670, 685, 701, 708, 720], "q = (0, 0, 1/2)": [59, 59, 77, 77, 85, 85, 106, 106, 120, 120, 126, 126, 145, 145, 166, 166, 187, 187, 190, 190, 203, 203, 212, 212, 226, 226, 241, 241, 257, 257, 291, 291, 298, 298, 335, 335, 355, 355, 370, 370, 413, 413, 416, 416, 420, 420, 474, 474, 487, 487, 522, 522, 657, 657, 663, 663, 665, 665, 739, 739], "q = (1/2, 1/2, 1/2)": [68, 68, 85, 85, 94, 94, 105, 105, 118, 118, 131, 131, 143, 143, 175, 175, 180, 180, 188, 188, 199, 199, 216, 216, 221, 221, 239, 239, 266, 266, 296, 296, 311, 311, 338, 338, 353, 353, 364, 364, 402, 402, 417, 417, 427, 427, 476, 476, 489, 489, 510, 510, 654, 654, 664, 664, 674, 674, 736, 736], "q = (1, 0, 1/2)": [70, 70, 82, 82, 92, 92, 109, 109, 112, 112, 138, 138, 167, 167, 168, 168, 176, 176, 182, 182, 201, 201, 202, 202, 219, 219, 241, 241, 267, 267, 295, 295, 330, 330, 333, 333, 358, 358, 370, 370, 401, 401, 416, 416, 417, 417, 478, 478, 487, 487, 503, 503, 659, 659, 663, 663, 677, 677, 732, 732]}, "dispersion_cm-1": {"(ζ, 0, 0)": {"ζ = 0": [0, 0, 0, 66, 95, 104, 106, 110, 112, 125, 130, 131, 143, 148, 161, 172, 174, 182, 187, 200, 203, 204, 205, 225, 244, 248, 252, 252, 265, 270, 276, 290, 303, 308, 312, 315, 316, 334, 357, 360, 362, 372, 383, 422, 445, 446, 483, 499, 503, 506, 519, 555, 649, 651, 662, 671, 676, 701, 707, 717], "ζ = 1/2*": [41, 48, 82, 85, 87, 92, 97, 113, 122, 126, 129, 137, 139, 148, 159, 160, 166, 180, 183, 190, 198, 213, 215, 223, 228, 241, 252, 266, 270, 274, 280, 286, 295, 298, 317, 319, 329, 336, 351, 358, 367, 378, 391, 427, 429, 447, 478, 492, 499, 522, 528, 543, 648, 650, 658, 675, 682, 701, 711, 714], "ζ = 1": [44, 61, 67, 86, 98, 104, 106, 110, 117, 122, 122, 124, 145, 155, 157, 163, 175, 177, 183, 188, 191, 192, 205, 222, 224, 243, 244, 267, 278, 280, 281, 288, 296, 301, 313, 320, 335, 341, 342, 360, 363, 376, 414, 416, 432, 442, 474, 495, 499, 518, 535, 537, 642, 652, 653, 674, 687, 703, 710, 723]}, "(0, ζ, 0)": {"ζ = 0": [0, 0, 0, 66, 94, 104, 108, 110, 112, 125, 130, 131, 143, 148, 158, 161, 174, 175, 189, 190, 203, 205, 225, 226, 244, 248, 248, 262, 270, 275, 276, 286, 297, 303, 308, 316, 325, 334, 350, 357, 363, 375, 383, 422, 443, 445, 486, 499, 503, 506, 519, 555, 642, 649, 655, 671, 676, 701, 714, 727], "ζ = 1/2*": [33, 41, 63, 77, 93, 98, 105, 109, 111, 123, 131, 134, 140, 143, 151, 160, 176, 178, 188, 194, 196, 201, 215, 226, 228, 245, 252, 268, 272, 276, 280, 284, 299, 303, 308, 321, 322, 341, 344, 359, 363, 375, 398, 429, 429, 444, 483, 490, 500, 515, 528, 548, 643, 651, 654, 672, 682, 700, 718, 722], "ζ = 1": [44, 61, 67, 86, 98, 104, 106, 110, 117, 122, 122, 124, 145, 155, 157, 163, 175, 177, 183, 188, 191, 192, 205, 222, 224, 243, 244, 267, 278, 280, 281, 288, 296, 301, 313, 320, 335, 341, 342, 360, 363, 376, 414, 416, 432, 442, 474, 495, 499, 518, 535, 537, 642, 652, 653, 674, 687, 703, 710, 723]}, "(0, 0, ζ)": {"ζ = 0": [0, 0, 0, 66, 94, 104, 106, 110, 112, 125, 130, 131, 143, 148, 158, 172, 174, 178, 187, 189, 200, 203, 206, 226, 232, 248, 252, 252, 265, 270, 286, 294, 297, 303, 315, 316, 323, 350, 357, 360, 372, 375, 383, 414, 422, 446, 499, 502, 503, 506, 520, 555, 642, 651, 655, 662, 674, 676, 717, 758], "ζ = 1/4*": [39, 43, 69, 86, 89, 97, 99, 103, 112, 117, 126, 128, 137, 154, 160, 163, 177, 187, 190, 192, 202, 206, 213, 216, 224, 239, 243, 256, 260, 261, 289, 294, 302, 306, 316, 328, 334, 357, 362, 364, 387, 389, 396, 417, 421, 436, 487, 494, 495, 500, 514, 542, 646, 657, 658, 665, 670, 671, 724, 753], "ζ = 1/2": [59, 59, 77, 77, 85, 85, 106, 106, 120, 120, 126, 126, 145, 145, 166, 166, 187, 187, 190, 190, 203, 203, 212, 212, 226, 226, 241, 241, 257, 257, 291, 291, 298, 298, 335, 335, 355, 355, 370, 370, 413, 413, 416, 416, 420, 420, 474, 474, 487, 487, 522, 522, 657, 657, 663, 663, 665, 665, 739, 739]}}, "density_of_states": {"bin_width_cm-1": 40, "percent_of_modes": [0, 5, 10, 9, 11, 8, 7, 7, 7, 5, 6, 2, 6, 2, 0, 0, 9, 2, 3]}, "mean_frequency_cm-1": 317, "mean_frequency_by_element_cm-1": {"La": 140, "Al": 465, "O": 381}, "debye_temperature_of_the_mean_frequency_K": 608, "widest_gap_cm-1": 87, "branch_groups": [{"branches": 46, "range_cm-1": [0, 447], "kinetic_energy_percent": {"O": 54, "La": 39}}, {"branches": 6, "range_cm-1": [471, 555], "kinetic_energy_percent": {"O": 94}}, {"branches": 8, "range_cm-1": [642, 758], "kinetic_energy_percent": {"O": 67, "Al": 32}}], "zero_point_energy_meV_per_atom": 58.9, "vibrational_free_energy_meV_per_atom": {"50 K": 59, "100 K": 57, "200 K": 46, "298 K": 27, "600 K": -69, "1000 K": -253}, "vibrational_entropy_J_per_K_mol_atoms": {"50 K": 1.7, "100 K": 6.0, "200 K": 15.0, "298 K": 22.3, "600 K": 37.7, "1000 K": 49.9}, "isochoric_heat_capacity_J_per_K_mol_atoms": {"50 K": 3.7, "100 K": 9.3, "200 K": 16.5, "298 K": 20.0, "600 K": 23.4, "1000 K": 24.4}, "isochoric_specific_heat_at_298_K_J_per_g_K": 0.371, "mean_on_site_force_constant_N_per_m": {"La": 203, "Al": 418, "O": 162}, "rms_displacement_along_one_axis_at_298_K_Å": {"La": 0.073, "Al": 0.071, "O": 0.088}, "rms_displacement_along_one_axis_at_0_K_Å": {"La": 0.033, "Al": 0.044, "O": 0.059}, "rms_displacement_by_axis_at_298_K_Å": {"La": {"a": 0.073, "b": 0.075, "c": 0.071}, "Al": {"a": 0.077, "b": 0.071, "c": 0.063}, "O": {"a": 0.094, "b": 0.088, "c": 0.084}}}, "structure": {"cell": {"a": 9.367, "b": 11.782, "c": 5.637}, "sites": [["La", "4a", 0, 0.1062, 0], ["La", "8b", 0.1929, 0.3924, 0.0357], ["Al", "4a", 0, 0.307, 0.5763], ["O", "4a", 0, 0.2875, 0.2642], ["O", "4a", 0, 0.4487, 0.6876], ["O", "8b", 0.147, 0.2418, 0.726], ["O", "8b", 0.159, 0.0107, 0.2715]], "relaxed_in": "r²SCAN", "starting_structure": "a calculated one from the Materials Project"}, "ground_state": {"method": "r²SCAN", "program": "dft", "energy_above_hull_meV_per_atom": 23, "magnetic_order": "none"}, "notes_on_the_results": {"notes": ["The zone's boundary is listed only where a wave doubles the cell. The softest mode there has 85% of its kinetic energy on La and 11% on O."]}, "run_times": {"this_property": ["r²SCAN single point, 35 runs (20 atoms, 48 k-points): 29 to 44 s each on 4 vCPUs (AMD EPYC), summing to 21 min.", "r²SCAN single point, 111 runs (40 atoms, 24 k-points): 18 to 38 s each on 16 vCPUs (AMD EPYC), summing to 46 min.", "r²SCAN DFPT permittivity and Born charges with their ground state (20 atoms, 32 k-points, further k-points of its own for the field's response): 16 s on 16 vCPUs (AMD EPYC).", "phonopy, phonon spectrum and thermal properties from given force constants (20 atoms): 3 s on 4 vCPUs (AMD EPYC).", "phonopy, phonon density of states from given force constants (20 atoms): 2 s on 4 vCPUs (AMD EPYC).", "phonopy, phonon dispersion from given force constants (20 atoms): 2 s on 4 vCPUs (AMD EPYC).", "Together these used 14 vCPU-hours."]}}